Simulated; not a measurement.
{"formula": "TmPO4", "space_group": "I4_1/amd", "property": "band gap", "method": {"name": "HSE06, without phonons or spin–orbit coupling", "program": "our DFT code"}, "notes": ["Real 4f levels can lie within the gap, and absorb light below it.", "The remaining notes are on the crystal's structure and ground state.", "Tm is calculated as trivalent, with its 4f electrons held in the core, so their moment and levels are left out. Its PAW file is pslibrary's, regenerated with an added f projector that was set by agreement with VASP.", "Tm's empty 4f level may really lie below the conduction band, and narrow the gap."], "caution": "The crystal's structure or ground state is in some doubt; see the notes after the results.", "values": {"band_gap_eV": 8.13, "gap_type": "direct", "valence_top_at": "Γ", "conduction_bottom_at": "Γ", "least_direct_gap_eV": 8.13}, "structure": {"origin_choice": 2, "cell": {"a": 6.803, "c": 5.947}, "sites": [["Tm", "4a", 0, 0.75, 0.125], ["P", "4b", 0, 0.25, 0.375], ["O", "16h", 0, 0.0735, 0.2129]], "relaxed_in": "r²SCAN", "starting_structure": "a measured one from the Crystallography Open Database"}, "ground_state": {"method": "r²SCAN", "program": "our DFT code", "energy_above_hull_meV_per_atom": 0, "band_gap_eV": 6.99, "magnetic_order_without_4f_moments": "none"}, "notes_on_the_results": {"notes": ["The remaining notes are on the crystal's structure and ground state.", "Learned potentials relaxed some other structures of this formula and put them higher, and DFT didn't calculate them, so one may still be lower."], "on_the_method": {"known_error": "In our tests on 19 crystals other than halides to which it gave over 6 eV, HSE06 missed the measured gap, mostly an edge of absorption, by 0.65 eV on average, and was usually too narrow."}}, "run_times": {"this_property": ["Our DFT code, HSE06 single point with band energies (12 atoms, 32 k-points, bands at 1 k-point): 15 s on 16 vCPUs (AMD EPYC)."]}}